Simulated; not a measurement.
{"formula": "Hf4AgIn5", "space_group": "P4/mmm", "property": "optical response and colour of a metal", "method": {"name": "r²SCAN", "program": "dft", "known_error": "In our tests on 21 metals, its reflectance near 633 nm missed the measured one by 4 percentage points in the median, but by 19 to 28 in copper, TiN and AuAl₂, and in an earlier test by 38 in VN."}, "notes": ["The spectrum is that of independent particles, without local fields or spin–orbit coupling. The free electrons' damping isn't calculated, but taken as 0.1 eV. The transitions between bands are smeared by 0.1 eV, and their lifetimes, which would smooth peaks and dips, are left out.", "A reflectance is a flat surface's at normal incidence, and the colour is that of its mirror reflection in daylight. They and ε are means over polarisations. The film is free-standing and has that mean ε, and the sunlight is AM1.5G. The sphere is far smaller than the wavelength, and a value for a range is a mean over photon energy. The dip is the lowest clear local minimum from 390 to 750 nm, and its place is only rough.", "The lowest plasmon is taken as the first energy at which ε₁ rises through zero with an ε₂ under 2, or under 5 if that zero is sharp. The strongest peak of energy loss can lie far higher. Over 8 eV ε₁ often grazes zero, so the plasmon can be many eV wide, and another zero could have counted. Its energy hasn't been tested against measurement."], "values": {"unscreened_plasma_energy_of_free_electrons_eV": 4.64, "least_unscreened_plasma_energy_over_polarisations_eV": 3.67, "polarisation_of_plasmon_and_onset": "across c", "lowest_plasmon_eV": 13.51, "interband_onset_eV": null, "reflectance_percent": {"450 nm": 50, "550 nm": 51, "633 nm": 53, "650 nm": 53}, "permittivity_at_633_nm": {"ε1": 4.0, "ε2": 22}, "dip_in_reflectance": {"wavelength_nm": 490, "reflectance_percent": 49}, "interband_ε2": {"0.5 eV": 34, "0.75 eV": 27, "1 eV": 19, "1.25 eV": 18, "1.5 eV": 22, "2 eV": 22, "3 eV": 19, "5 eV": 8.9}, "colour_CIELAB": {"L*": 77, "a*": 2, "b*": 1, "C*": 2}, "sunlight_absorbed_by_an_opaque_piece_percent": 45, "daylight_through_a_10_nm_film_percent": 22, "width_of_hyperbolic_range_eV": 0.0, "absorption_of_a_small_sphere_in_water_um2_per_um3": {"400 to 700 nm": 12, "700 to 1350 nm": 5.8}, "mean_interband_ε2_from_800_to_2500_nm": 22}, "structure": {"cell": {"a": 3.119, "c": 21.61}, "sites": [["Hf", "2g", 0, 0, 0.194], ["Hf", "2g", 0, 0, 0.3979], ["Ag", "1a", 0, 0, 0], ["In", "1d", 0.5, 0.5, 0.5], ["In", "2h", 0.5, 0.5, 0.0937], ["In", "2h", 0.5, 0.5, 0.2963]], "relaxed_in": "r²SCAN", "starting_structure": "a calculated one from the Alexandria database"}, "ground_state": {"method": "r²SCAN", "program": "dft", "energy_above_hull_meV_per_atom": 23, "magnetic_order": "none"}, "notes_on_the_results": {"notes": ["The free electrons' plasma energy is 4.64 eV (5.1 across c and 3.7 along c). The plasmon is given for light polarised across c, where the crystal conducts best. That polarisation's ε₁ first rises through zero at 1.27 eV, but with an ε₂ of 20 that is too damped to count as a plasmon. The lowest zero that is sharp, or has little loss, is the plasmon at 13.51 eV.", "Up to 8 eV, the mean ε₂ of the transitions between bands has a local peak of 23 at 1.6 eV. For light polarised across c, the ε₂ of the transitions between bands is already over 1 at 0.3 eV, the lowest energy that is looked at, so no onset is given. A clear window, in which it stays under 1 just above the plasmon, is looked for only where the plasmon lies under 5 eV.", "The absorption of a small sphere of it in water has no strong, clear peak between 0.5 and 5 eV, but rises to 60 μm² per μm³ by 5 eV. The sphere's plasmon needs ε₁ near −3.5 and a small ε₂.", "From 3.09 eV to 3.57 eV, ε₁ is negative for one polarisation and positive for another, and that is the widest of several such stretches. But to count as hyperbolic it has to be larger in size than ε₂ in both, and no such range is 0.05 eV wide. Within that stretch it comes nearest at 3.28 eV, where ε is −2.0 + 20i across c and 1.5 + 15i along c."]}, "run_times": {"this_property": ["r²SCAN single point with independent-particle optics (10 atoms, 288 k-points, 144-point k-mesh for the optics, 177 bands, k·p interpolation between the k-points): 2.5 min on 4 vCPUs (AMD EPYC)."]}}